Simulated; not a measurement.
{"formula": "SrZr3O4F6", "space_group": "Fm-3m", "property": "band gap", "method": {"name": "HSE06, without phonons or spin–orbit coupling, but for the values that name the coupling", "program": "dft"}, "structure": {"cell": {"a": 10.927}, "sites": [["Sr", "8c", 0.25, 0.25, 0.25], ["Zr", "24e", 0.278, 0, 0], ["O", "32f", 0.3839, 0.3839, 0.3839], ["F", "48h", 0, 0.1646, 0.1646]], "relaxed_in": "r²SCAN", "starting_structure": "a guess, made by putting other elements into another crystal's structure, and relaxing or resizing it with learned potentials"}, "values": {"band_gap_eV": 6.4, "gap_type": "direct", "valence_top_at": "X", "conduction_bottom_at": "X", "least_direct_gap_eV": 6.4, "band_gap_with_spin_orbit_eV": 6.4}, "ground_state": {"method": "r²SCAN", "program": "dft", "energy_above_hull_meV_per_atom": 0, "band_gap_eV": 5.23, "magnetic_order": "none"}, "notes_on_the_results": {"notes": ["The valence bands are as high at W, to within 0.01 eV.", "Spin–orbit coupling doesn't change the gap in r²SCAN on this structure, and so is taken not to change HSE06's."], "on_the_method": {"known_error": "In our tests on 19 crystals other than halides to which it gave over 6 eV, HSE06 missed the measured gap, mostly an edge of absorption, by 0.65 eV on average, and was usually too narrow."}}, "run_times": {"this_property": ["HSE06 single point with band energies (28 atoms, 16 k-points, bands at 2 k-points): 19 s on 16 vCPUs (AMD EPYC).", "r²SCAN+SOC single point with band energies (28 atoms, 3×3×3 k-mesh, with a search for the band edges over many further k-points): 10 s on 16 vCPUs (AMD EPYC).", "Together these used 7.7 vCPU-minutes.", "Of these, the runs added for a study of the band edges with spin–orbit coupling (methods run: r²SCAN+SOC) used 2.7 vCPU-minutes.", "A calculation may also rest on runs that weren't added for it."]}}